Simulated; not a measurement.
{"film": "amorphous In–Ga–Zn oxide (In:Ga:Zn = 1:1:2)", "defect": "an oxygen vacancy", "method": "Plane-wave PAW DFT in VASP 6.6.1, with the potentials In_d, Ga_d_GW, Zn, O and H, at 450 eV, in a periodic amorphous cell of about 72 metal atoms, made self-consistent at the one k-point (¼, ¼, ¼). Each run begins with a rough one in PBEsol, which in a charged cell gives a BRMIX warning, as it starts from neutral atoms. Every run is a single point at a structure that r²SCAN relaxed in our DFT code, in a cell that a learned potential had quenched. A defect's structure is a minimum from a search about one site. It needn't be the lowest there, nor its charge the stable one. The cell has one defect for about 100 O, and a uniform background cancels any charge. Its O are matched to the perfect film's by the least movement, which also names any vacant site, and a distance from the defect is from the nearest of that site and its H. r²SCAN and LAK are meta-GGAs, and HSE06 is a screened hybrid. A quadrupole coupling, as NMR sees it, is C_Q = eQV_zz/h, where V_zz is the largest principal value in size of the electric field gradient at the nucleus, with the atoms at rest and no spin. η is that tensor's asymmetry, from 0 to 1, and near 1 the sign of C_Q means little. Q is 2.85783 for ²H, −25.58 for ¹⁷O, 772 for ¹¹⁵In, 107 for ⁷¹Ga and 122 for ⁶⁷Zn, in mb (Pyykkö, Mol. Phys. 116, 1328, 2018), the last good to 8%. The cores are frozen, so their polarisation is left out. The atoms described are any H, any hydroxyl's O, the nearest metal to any H on metal and, where electrons are trapped, the nearby metal or pair of metals whose spheres gain most s electrons in r²SCAN. Beside an H, those must also match the metals that hold the electrons in our DFT code. If that leaves no O or no metal, the most changed one is added, which is that within 4 Å whose 1s level the defect moves most, up or down. In, Ga and Zn count as bonded to O within 2.65, 2.35 and 2.5 Å, and to H within 2.45, 2.2 and 2.25, and H to O within 1.3.", "film's_making": "The film is modelled by 8 cubic, periodic and stoichiometric cells of 162 atoms, with no surface and no hydrogen of their own. A learned potential cooled each from a melt, at 30 K/ps from 1,900 to 700 K, at no pressure. Most compositions were cooled more slowly, but those like this one then tend to crystallise. r²SCAN relaxed the cells to zero pressure, though a cube keeps a shear stress of about 1 GPa, and aged them: it put a vacancy (neutral, and +2) or a proton at each O, or a hydride beside each metal atom, relaxed, undid that and relaxed again, and kept any form that was over 0.04 eV lower with no O–O or metal–metal bond. A wider search can still find lower ones. A sputtered or ALD film isn't made so, and its structure may differ.", "known_errors": "Against PySCF's r²SCAN with all electrons in 11 small molecules, the gradients at In, Ga and Zn were on average 10 to 12% too small with the usual potentials, and 2 to 4% with semicore ones, which free the next s and p shells. With either they were about 4% too small at O, and 3% too large at H. In four cells of amorphous InGaZnO₄, semicore potentials raised In's by 10%, Ga's by 9% and Zn's by 4%. No value here is corrected for that. In five defects' cells with the usual potentials, a cutoff of 600 eV or four k-points moved an element's in r²SCAN by under 1% on average. No larger cell was tried, and no second code has repeated a film.", "lab_check": "Against seven measured couplings of Zn, Ga and O in crystalline oxides and hydroxides, r²SCAN's median miss was 20%, which misses our bar of 15%, LAK's 20% and HSE06's 18%. r²SCAN's were 20 to 26% too small at three Ga, 43% at the one Zn, and up to 17% too large at three O. With semicore potentials, which we tried afterwards, its median miss was 18%. We found none at In or H, or in a film.", "series": "Quadrupole couplings: oxygen vacancies in amorphous In–Ga–Zn oxide (In:Ga:Zn = 1:1:2)", "cell": {"name": "cell 1, site 132", "atoms_with_no_defect": "In18 Ga18 Zn36 O90", "side_Å": 12.81, "film's_density_g/cm³": 5.67}, "charge": "0", "metals_about_the_vacant_site_in_the_perfect_film": "Ga2Zn", "atoms_within_4_Å_of_the_defect_or_described_below,_by_their_numbers_in_this_cell,_xyz_in_Å": "the vacant site: 0.00 0.00 0.00; Ga 22: 0.88 -1.05 -0.21; Ga 18: 0.22 1.31 -0.44; Zn 64: -1.81 -0.95 0.47; O 101: -0.46 -2.38 -0.16; O 151: 1.58 -1.38 1.55; O 95: -1.49 -0.03 2.16; O 113: 0.11 2.63 0.86; O 123: -1.02 2.02 -1.73; O 158: 1.47 -1.41 -2.02; O 141: 1.84 1.83 -1.28; O 74: -2.90 0.29 -0.60; In 14: 0.59 -0.31 3.04; Zn 51: -2.10 0.31 -2.36; Zn 63: 2.68 0.18 -2.11; In 3: -1.36 2.28 2.30; O 127: 3.52 -0.02 -0.33; Zn 68: -2.74 2.34 -0.73; O 147: 0.20 1.61 3.62", "nuclei": [{"nucleus": "¹⁷O of atom 101", "is": "the most changed O within 4 Å", "neighbours_(and_how_many_O_each_metal_has)": "Ga at 1.89 Å (3 O), Zn at 1.98 Å (4 O), Zn at 2.07 Å (4 O), In at 2.27 Å (6 O)", "from_the_defect_Å": 2.43, "in_the_perfect_film": "Ga at 1.88 Å (5 O), Zn at 1.92 Å (4 O), In at 2.10 Å (5 O)", "moved_from_there_Å": 0.49, "in_the_perfect_film_in_r²SCAN": {"C_Q_MHz": 3.03, "η": 0.49}, "C_Q_MHz": {"r²SCAN": -2.53, "LAK": -2.37, "HSE06": -2.63}, "η": {"r²SCAN": 0.85, "LAK": 0.82, "HSE06": 0.85}}, {"nucleus": "⁷¹Ga of atom 22", "is": "a metal with a share of the trapped electrons", "neighbours": "O at 1.89, 1.92 and 1.93 Å; nearest metal Ga at 2.47 Å", "from_the_defect_Å": 1.39, "in_the_perfect_film": "O at 1.85, 1.88, 1.95, 1.96 and 2.01 Å; nearest metal Zn at 2.80 Å", "moved_from_there_Å": 0.49, "s_electrons_gained_in_r²SCAN": 0.12, "in_the_perfect_film_in_r²SCAN": {"C_Q_MHz": -11.8, "η": 0.82}, "C_Q_MHz": {"r²SCAN": 18.3, "LAK": 18.7, "HSE06": 18.9}, "η": {"r²SCAN": 0.62, "LAK": 0.7, "HSE06": 0.62}}, {"nucleus": "⁷¹Ga of atom 18", "is": "a metal with a share of the trapped electrons", "neighbours": "O at 1.85, 1.90 and 1.93 Å; nearest metal Ga at 2.47 Å", "from_the_defect_Å": 1.4, "in_the_perfect_film": "O at 1.79, 1.81, 1.86 and 1.87 Å; nearest metal In at 2.81 Å", "moved_from_there_Å": 0.41, "s_electrons_gained_in_r²SCAN": 0.07, "in_the_perfect_film_in_r²SCAN": {"C_Q_MHz": 15.8, "η": 0.55}, "C_Q_MHz": {"r²SCAN": -19.0, "LAK": -20.4, "HSE06": -20.0}, "η": {"r²SCAN": 0.29, "LAK": 0.29, "HSE06": 0.3}}], "other_atoms_within_4_Å": {"columns": "the atom (and its neighbours), its distance from the defect in Å, C_Q in MHz in the perfect film in r²SCAN, the same here in r²SCAN, LAK and HSE06, and η here in r²SCAN", "rows": ["Zn 64 (4 O) 2.10 22.1 15.1 15.3 15.2 0.34", "O 151 (InGa2) 2.61 5.83 6.07 5.68 6.29 0.31", "O 95 (In2Zn2) 2.63 -1.89 1.96 1.83 2.07 0.58", "O 113 (InGaZn) 2.77 5.40 5.15 4.74 5.42 0.21", "O 123 (InGaZn2, was InGaZn) 2.85 4.96 2.30 2.15 2.39 0.54", "O 158 (GaZn3) 2.87 2.41 -2.60 -2.54 -2.69 0.60", "O 141 (InGaZn2) 2.89 -2.87 2.16 2.04 2.27 0.90", "O 74 (InZn3) 2.98 -2.38 2.62 2.47 2.74 0.67", "In 14 (5 O) 3.11 -330 -307 -303 -324 0.53", "Zn 51 (4 O, was 3 O) 3.18 46.9 -30.7 -31.0 -32.2 0.53", "Zn 63 (4 O) 3.42 20.3 -18.3 -18.6 -19.1 0.52", "In 3 (6 O) 3.51 173 190 188 200 0.31", "O 127 (GaZn2, was Ga2Zn) 3.53 4.76 -4.22 -3.92 -4.42 0.86", "Zn 68 (4 O) 3.68 -10.7 17.7 18.2 18.2 0.88", "O 147 (In2Zn2) 3.97 -1.90 -1.91 -1.79 -2.03 0.78"]}, "run_times": ["r²SCAN ground state, with core levels and field gradients, in VASP, 2 runs (161 to 162 atoms): 504 to 581 s each on 16 vCPUs (AMD EPYC, Intel Xeon).", "LAK ground state, with core levels and field gradients, in VASP (161 atoms): 657 s on 16 vCPUs (Intel Xeon).", "HSE06 ground state, with core levels and field gradients, in VASP (161 atoms): 2,789 s on 16 vCPUs (Intel Xeon)."]}